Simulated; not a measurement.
{"formula": "YbHgPb", "space_group": "P6_3/mmc", "property": "phonon-limited electrical resistivity", "method": {"name": "An attempt at harmonic phonons and their coupling to the electrons by linear response in PBEsol, with spin–orbit coupling", "program": "dft", "known_error": "In our tests on 16 heavy metals it gave 0.6 to 1.3 times the measured resistivities, and typically 0.85 times, but no crystal in those tests has f electrons among its bands."}, "notes": ["The second relaxation has no spin–orbit coupling.", "It's in PBEsol since we don't run r²SCAN's linear response with spin–orbit coupling.", "The remaining notes are on the crystal's structure and ground state.", "A real form can lie above another if it is made at high pressure or temperature. DFT can also misrank two forms, as r²SCAN puts rutile above anatase, and hcp Co above bcc.", "r²SCAN binds trivalent Yb too weakly, by about 0.6 eV for each Yb atom beyond its usual error, and divalent YbCl₂ by 0.4, in our tests against measurement. It also puts Yb's filled 4f levels too high, which narrows the gap of a compound of divalent Yb or closes it."], "caution": "The crystal's structure or ground state is in some doubt; see the notes after the results.", "structure": {"cell": {"a": 5.083, "c": 7.201}, "sites": [["Yb", "2a", 0, 0, 0], ["Hg", "2c", "1/3", "2/3", 0.25], ["Pb", "2d", "1/3", "2/3", 0.75]], "relaxed_in": "r²SCAN", "starting_structure": "a calculated one from the Materials Project"}, "values": {"resistivity_300K_microohm_cm": null}, "ground_state": {"method": "r²SCAN", "program": "dft", "energy_above_hull_meV_per_atom": 111, "magnetic_order": "none"}, "notes_on_the_results": {"notes": ["No value is given. In PBEsol it has an imaginary harmonic phonon, of 5.8i meV at Γ. The crystal may distort, or be held by its atoms' own motion, or the functional may be wrong. In that phonon, Hg has 59% of the atoms' mean square displacement and Pb 39%. That displacement is 100% along c. Of the mean square motion between Hg and its nearest neighbours (Pb), nearly all is across the bonds. For the linear response, the crystal was first relaxed again in PBEsol, where its volume is 3.9% smaller and its cell's proportions change by 5%. PBEsol treats the f electrons of Yb as ordinary band electrons, which is wrong where they are nearly localised.", "The remaining notes are on the crystal's structure and ground state.", "Another structure of this formula, one built by analogy with a form of EuHgPb, in space group P6_3mc, lies 77 meV per atom below the crystal.", "Spin–orbit coupling takes the ground state's density of states at the Fermi level from 0.74 to 1.58 per eV per atom. So large a change may come from a sharp peak, and is then unreliable."]}, "run_times": {"this_property": ["PBEsol single point, 2 runs (6 atoms): 7 s (100 k-points) and 20 s (700 k-points) on 4 vCPUs (Intel Xeon).", "PBEsol relaxation (6 atoms, 320 k-points, 6 steps): 17 s on 4 vCPUs (Intel Xeon).", "PBEsol+SOC DFPT electron–phonon coupling with its ground state, Boltzmann resistivity and Eliashberg equations, stopped early after an imaginary phonon (6 atoms, 144 k-points, 18-point q-mesh): 6.9 min on 60 vCPUs (Intel Xeon).", "Together these used 6.9 vCPU-hours."]}}